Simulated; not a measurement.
{"formula": "BaYAgS3", "space_group": "P2_1/m", "property": "band gap", "method": {"name": "HSE06, without phonons or spin–orbit coupling, but for the values that name the coupling", "program": "dft", "known_error": "In our tests on 80 compounds of Cu or Ag, HSE06 missed the measured gap by 0.35 eV on average, and was usually too narrow."}, "notes": ["Coordinates of k are in the reciprocal axes of the conventional cell."], "caution": "The crystal's structure or ground state is in some doubt; see the notes after the results.", "structure": {"cell": {"a": 8.343, "b": 4.09, "c": 9.112, "beta": 106.06}, "sites": [["Ag", "2e", 0.0909, 0.25, 0.0912], ["Ba", "2e", 0.2081, 0.25, 0.7468], ["Y", "2e", 0.6768, 0.25, 0.6582], ["S", "2e", 0.1078, 0.25, 0.3718], ["S", "2e", 0.5486, 0.25, 0.3469], ["S", "2e", 0.7505, 0.25, 0.9719]], "relaxed_in": "r²SCAN+rVV10", "starting_structure": "a calculated one from the Open Quantum Materials Database"}, "values": {"band_gap_eV": 1.96, "gap_type": "indirect", "valence_top_at": "Γ", "conduction_bottom_at": "zone-boundary point k = (0, 0, 0.5)", "least_direct_gap_eV": 2.03, "least_direct_gap_at": "zone-boundary point k = (0, 0, 0.5)", "band_gap_with_spin_orbit_eV": 1.96}, "ground_state": {"method": "r²SCAN+rVV10", "program": "dft", "energy_above_hull_meV_per_atom": 15, "band_gap_eV": 1.36, "magnetic_order": "none"}, "notes_on_the_results": {"notes": ["Spin–orbit coupling doesn't change the gap in r²SCAN on this structure, and so is taken not to change HSE06's.", "The remaining notes are on the crystal's structure and ground state.", "The crystal lies 15 meV per atom above another structure of this formula, one from OQMD in space group Cmcm."]}, "run_times": {"this_property": ["HSE06 single point with band energies (12 atoms, 48 k-points, bands at 2 k-points): 24 s on 16 vCPUs (AMD EPYC).", "r²SCAN single point, 2 runs (12 atoms): 10 s (36 k-points) and 19 s (144 k-points) on 4 vCPUs (AMD EPYC).", "r²SCAN single point with band energies (12 atoms, 36 k-points, bands at 93 k-points): 9 s on 16 vCPUs (AMD EPYC).", "r²SCAN single point with band energies (12 atoms, 36 k-points, bands at 22 k-points): 16 s on 4 vCPUs (AMD EPYC).", "r²SCAN+SOC single point with band energies (12 atoms, 36 k-points, with a search for the band edges over many further k-points): 16 s on 16 vCPUs (AMD EPYC).", "Together these used 16 vCPU-minutes.", "Of these, the runs added for a study of the band edges with spin–orbit coupling (methods run: r²SCAN, r²SCAN+SOC) used 9.7 vCPU-minutes.", "A calculation may also rest on runs that weren't added for it."]}}